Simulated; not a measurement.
{"material": "amorphous SiO₂/largely crystalline HfO₂ with an oxide layer of 50% Ag and 50% Mg", "family": "dipole layers between amorphous silica and largely crystalline hafnia", "design": {"dopant": "Mg", "codopant": "Ag", "share": 50}, "added_cations_1e14_per_cm2": {"Ag": 3.63, "Mg": 3.63}, "method": "Learned potentials made this structure. NEP89 quenched the two films, and PET-MAD relaxed them, and then, with every mass set to 25 u, melted the middle of the stack at 5000 K, held it at 3200 K for 4.5 ps, cooled it to 1400 K in 9 ps and then to 100 K, and relaxed it. r²SCAN at 500 eV (PAW, Γ point, dipole correction) then relaxed it for up to 12 steps, towards 0.12 eV/Å. Atoms tagged 0 stayed where the potentials put them, and those tagged 2 moved as one body. The undoped stacks' and crystalline oxides' values were calculated beforehand in the DFT code, with the same PAW files. A threshold shift is the vacuum step of a blank, which is the same stack with a layer of HfO₂, less this stack's.", "check_against_measurements": "This method missed its check: for six elements, differences between mean shifts were 0.32 V off, where 0.25 was allowed and predicting no change gives 0.44. That supports a large change's direction, and not its size. The other quantities are unchecked. No measured shift was compared for Ag.", "limits": "There is no silicon channel, gate metal or fixed charge, and the layer was put at the interface by hand. The potentials have no explicit long-range electrostatics. PET-MAD's energies favour large dipoles more than r²SCAN's do, so it probably exaggerates differences between layers. The slab's free faces can set its gap. The melt's height is fixed by an assumed volume for each oxide, which the added thickness mostly repeats.", "note": "This is one small glass. Its step scatters from glass to glass by 0.6 to 1.2 V, depending on the layer, so only the mean of many is a prediction. A state's shares are as the DFT code divides it among the atoms, and another division would give other shares.", "zero_of_the_shifts": "The blank only adds HfO₂ to HfO₂, which should shift nothing, yet its vacuum step lies 0.26 ± 0.05 V from that of the stack with no layer, for an unknown cause. So the zero of these shifts is unsure by about that much, and those from the blank were mostly more negative than the measured ones.", "threshold_shift_of_all_cells_V": {"mean": -0.776, "standard_error": 0.081, "cells": 123, "mean_from_the_stack_with_no_layer": -0.506}, "r2SCAN": {"vacuum_step_hafnia_less_silica_eV": -1.637, "slab_gap_eV": 1.918, "highest_filled_state_shares": {"O": 0.42, "Si": 0.03, "Hf": 0.0, "Ag": 0.55, "Mg": 0.0}, "lowest_empty_state_shares": {"O": 0.37, "Si": 0.03, "Hf": 0.04, "Ag": 0.53, "Mg": 0.03}, "threshold_shift_V": -0.14, "largest_force_left_eV_per_angstrom": 0.119, "dopants": {"Ag": {"effective_coordination_number": 2.92, "oxygen_bond_angstrom": 2.334, "share_of_its_oxygens_on_Si": 0.92, "share_of_its_oxygens_on_Hf": 0.15}, "Mg": {"effective_coordination_number": 4.26, "oxygen_bond_angstrom": 2.01, "share_of_its_oxygens_on_Si": 0.67, "share_of_its_oxygens_on_Hf": 0.47}}, "Si_O_Si_bridges": 40, "oxygens_on_one_Si": 16, "O_O_bonds": 0}, "structure_from_the_learned_potentials": {"cell_angstrom": [10.5, 10.5, 29.0], "elements": "O O Si O Si Si Si O O O O Si O O O O O O O Si O Si O Si O Si Si O O Si O Si O O O O O Si O O Si O Si Si O O Si O O O O Si Si O O O Si O Si O O O O O O O O Si O Si Si O O O O O Hf O O Hf Hf Hf O O Hf O O O O O Hf O O Hf Hf Hf Hf O O O O O Hf O Hf O O O Hf O O O O O O O Hf Hf Hf Hf Hf O Hf Hf O O O O O O Hf O O Hf O O O Hf O O Hf O O O Ag Ag O O Mg O Mg O O Mg Ag Mg Ag O", "tags": "10101110010010010110101010010010010000111011101000000100111001110110001011212111111121122221121212111121122121122222111111212111111121111221111111111111111111", "positions_angstrom": [[3.71, 1.303, 10.222], [4.858, 1.587, 7.878], [5.056, 6.88, 9.858], [4.294, 5.002, 6.956], [0.676, 1.193, 13.044], [2.976, 1.509, 11.674], [8.688, 8.413, 15.32], [9.667, 4.363, 6.361], [8.791, 8.791, 8.504], [2.96, 3.135, 12.043], [9.619, 6.216, 8.024], [8.195, 3.984, 6.982], [4.164, 5.998, 10.84], [8.882, 0.385, 5.41], [7.023, 5.058, 6.625], [8.972, 2.74, 10.894], [2.601, 3.229, 6.145], [1.396, 1.185, 11.569], [6.494, 3.649, 10.559], [2.325, 1.642, 6.246], [9.294, 9.958, 15.261], [7.65, 1.052, 6.255], [3.144, 2.011, 14.948], [9.894, 7.629, 8.76], [5.872, 9.999, 13.487], [5.708, 5.776, 7.213], [1.197, 8.036, 6.485], [2.06, 2.599, 17.216], [0.794, 8.129, 8.082], [0.125, 5.529, 6.93], [5.906, 8.006, 10.691], [8.999, 10.402, 8.51], [2.305, 1.253, 7.849], [5.202, 0.91, 18.023], [0.942, 1.291, 5.503], [7.701, 0.554, 7.807], [5.988, 5.991, 8.801], [3.509, 1.893, 8.756], [7.204, 0.954, 11.865], [7.609, 1.318, 14.502], [1.689, 4.054, 12.62], [0.524, 9.231, 5.632], [6.522, 0.962, 13.368], [4.512, 2.86, 14.702], [9.928, 1.963, 15.804], [8.339, 3.732, 8.578], [8.733, 0.968, 15.604], [3.242, 3.494, 8.765], [4.696, 9.592, 7.322], [5.389, 7.23, 6.552], [7.774, 2.646, 6.202], [4.857, 0.524, 6.62], [4.173, 8.086, 7.229], [8.653, 5.254, 10.733], [3.883, 7.493, 8.723], [3.593, 0.827, 5.637], [7.998, 3.866, 10.182], [4.437, 4.408, 14.268], [9.981, 5.852, 11.418], [1.544, 5.079, 7.59], [6.196, 0.616, 5.722], [9.638, 0.876, 12.65], [0.373, 0.937, 19.526], [10.292, 7.157, 10.334], [0.556, 6.672, 5.864], [9.064, 0.284, 10.072], [0.786, 4.754, 11.399], [10.387, 0.167, 5.99], [2.803, 8.039, 6.368], [2.924, 4.26, 7.36], [8.739, 1.235, 11.352], [10.269, 0.291, 7.6], [4.97, 6.314, 20.257], [8.411, 0.931, 20.784], [6.019, 4.495, 21.767], [5.006, 2.675, 20.168], [1.744, 6.241, 22.744], [2.464, 8.072, 14.782], [3.375, 6.178, 16.827], [1.561, 5.97, 17.772], [5.431, 6.19, 17.623], [3.389, 1.064, 16.851], [7.265, 6.387, 19.053], [8.463, 7.991, 20.72], [9.429, 0.992, 22.521], [9.825, 6.21, 18.357], [9.921, 3.04, 18.545], [6.017, 0.994, 21.774], [8.215, 2.742, 22.868], [3.074, 7.993, 22.705], [6.907, 6.247, 21.148], [7.467, 2.593, 19.167], [5.25, 8.156, 18.017], [1.744, 9.738, 22.747], [4.021, 7.98, 20.967], [6.908, 2.743, 21.149], [1.415, 2.632, 19.06], [8.213, 6.237, 22.864], [7.042, 4.459, 17.406], [0.807, 5.082, 16.143], [7.891, 0.763, 17.023], [10.118, 7.681, 15.527], [9.431, 4.493, 22.509], [4.621, 7.736, 13.554], [5.767, 2.956, 18.072], [3.07, 0.99, 22.695], [10.492, 2.734, 21.805], [1.702, 7.806, 18.589], [6.907, 9.744, 21.152], [8.412, 4.55, 20.69], [2.637, 6.336, 20.955], [8.213, 9.738, 22.874], [10.492, 6.24, 21.808], [10.491, 9.738, 21.817], [6.017, 7.994, 21.776], [0.704, 4.488, 23.581], [3.778, 4.63, 20.626], [3.994, 0.974, 20.831], [6.13, 9.748, 17.354], [8.614, 4.579, 18.642], [3.773, 6.328, 14.777], [1.91, 10.177, 16.938], [9.429, 7.993, 22.517], [8.711, 7.917, 18.642], [3.072, 4.494, 22.693], [9.92, 9.508, 18.434], [4.581, 10.085, 15.864], [2.457, 9.605, 20.809], [3.643, 0.352, 12.542], [5.114, 2.677, 16.21], [3.803, 9.518, 14.058], [4.931, 9.734, 20.391], [0.704, 0.993, 23.59], [8.974, 0.968, 18.827], [7.38, 9.756, 19.102], [1.33, 0.128, 14.034], [2.065, 5.266, 13.64], [1.743, 2.74, 22.742], [0.703, 7.987, 23.589], [4.633, 4.507, 18.551], [1.461, 9.747, 18.866], [2.005, 4.615, 19.181], [5.445, 2.164, 13.548], [2.536, 2.732, 20.862], [7.297, 5.747, 14.074], [2.131, 6.395, 10.09], [5.637, 6.315, 15.688], [2.874, 0.953, 19.004], [0.978, 3.124, 15.626], [0.836, 2.862, 13.485], [6.34, 8.234, 12.711], [7.808, 8.363, 16.771], [7.767, 8.013, 14.086], [0.902, 9.289, 15.399], [5.539, 10.172, 10.31], [0.453, 6.217, 14.522], [5.342, 4.531, 12.11], [9.779, 6.204, 12.953]]}, "structure_after_r2SCAN": {"cell_angstrom": [10.5, 10.5, 29.0], "elements": "O O Si O Si Si Si O O O O Si O O O O O O O Si O Si O Si O Si Si O O Si O Si O O O O O Si O O Si O Si Si O O Si O O O O Si Si O O O Si O Si O O O O O O O O Si O Si Si O O O O O Hf O O Hf Hf Hf O O Hf O O O O O Hf O O Hf Hf Hf Hf O O O O O Hf O Hf O O O Hf O O O O O O O Hf Hf Hf Hf Hf O Hf Hf O O O O O O Hf O O Hf O O O Hf O O Hf O O O Ag Ag O O Mg O Mg O O Mg Ag Mg Ag O", "tags": "10101110010010010110101010010010010000111011101000000100111001110110001011212111111121122221121212111121122121122222111111212111111121111221111111111111111111", "positions_angstrom": [[3.609, 1.265, 10.204], [4.858, 1.587, 7.878], [4.985, 6.824, 9.83], [4.294, 5.002, 6.956], [0.394, 1.102, 12.893], [2.706, 1.407, 11.551], [8.238, 8.316, 15.12], [9.667, 4.363, 6.361], [8.791, 8.791, 8.504], [2.659, 3.026, 11.943], [9.619, 6.216, 8.024], [8.195, 3.984, 6.982], [4.053, 5.946, 10.78], [8.882, 0.385, 5.41], [7.023, 5.058, 6.625], [8.702, 2.75, 10.966], [2.601, 3.229, 6.145], [1.115, 1.105, 11.418], [6.307, 3.648, 10.35], [2.325, 1.642, 6.246], [8.773, 9.877, 14.952], [7.65, 1.052, 6.255], [2.768, 1.971, 14.664], [9.894, 7.629, 8.76], [5.53, 9.914, 13.384], [5.708, 5.776, 7.213], [1.197, 8.036, 6.485], [1.598, 2.572, 16.906], [0.794, 8.129, 8.082], [0.125, 5.529, 6.93], [5.789, 7.963, 10.671], [8.999, 10.402, 8.51], [2.305, 1.253, 7.849], [4.717, 0.865, 17.754], [0.942, 1.291, 5.503], [7.701, 0.554, 7.807], [5.988, 5.991, 8.801], [3.509, 1.893, 8.756], [6.917, 0.843, 11.666], [7.209, 1.386, 14.229], [1.385, 3.936, 12.495], [0.524, 9.231, 5.632], [6.142, 0.869, 13.13], [4.153, 2.77, 14.394], [9.506, 1.834, 15.621], [8.339, 3.732, 8.578], [8.274, 0.901, 15.333], [3.242, 3.494, 8.765], [4.696, 9.592, 7.322], [5.389, 7.23, 6.552], [7.774, 2.646, 6.202], [4.857, 0.524, 6.62], [4.173, 8.086, 7.229], [8.458, 5.292, 10.686], [3.883, 7.493, 8.723], [3.593, 0.827, 5.637], [7.843, 3.884, 10.131], [4.2, 4.34, 14.025], [9.818, 5.847, 11.342], [1.544, 5.079, 7.59], [6.196, 0.616, 5.722], [9.342, 0.793, 12.595], [-0.114, 0.926, 19.233], [10.258, 7.147, 10.316], [0.556, 6.672, 5.864], [9.004, 0.324, 10.049], [0.528, 4.662, 11.291], [10.387, 0.167, 5.99], [2.803, 8.039, 6.368], [2.924, 4.26, 7.36], [8.477, 1.211, 11.293], [10.269, 0.291, 7.6], [4.483, 6.277, 19.917], [7.937, 0.899, 20.468], [5.538, 4.464, 21.45], [4.534, 2.646, 19.876], [1.263, 6.21, 22.426], [1.895, 7.875, 14.53], [2.91, 6.138, 16.604], [1.093, 5.967, 17.541], [4.962, 6.164, 17.425], [2.927, 1.037, 16.555], [6.794, 6.353, 18.753], [7.989, 7.957, 20.408], [8.948, 0.962, 22.204], [9.37, 6.19, 18.126], [9.469, 3.035, 18.238], [5.536, 0.963, 21.457], [7.734, 2.711, 22.551], [2.592, 7.962, 22.388], [6.426, 6.216, 20.831], [7.01, 2.557, 18.866], [4.742, 8.135, 17.81], [1.263, 9.707, 22.43], [3.532, 7.952, 20.637], [6.426, 2.713, 20.832], [0.951, 2.604, 18.748], [7.732, 6.206, 22.547], [6.61, 4.41, 17.097], [0.329, 5.084, 15.941], [7.395, 0.705, 16.729], [9.674, 7.659, 15.478], [8.95, 4.462, 22.191], [4.167, 7.658, 13.38], [5.333, 2.907, 17.745], [2.588, 0.96, 22.377], [10.011, 2.704, 21.488], [1.258, 7.802, 18.362], [6.426, 9.714, 20.835], [7.932, 4.518, 20.379], [2.16, 6.296, 20.654], [7.731, 9.708, 22.557], [10.01, 6.209, 21.491], [10.01, 9.708, 21.499], [5.535, 7.964, 21.458], [0.223, 4.457, 23.264], [3.308, 4.581, 20.328], [3.523, 0.952, 20.52], [5.619, 9.696, 17.086], [8.164, 4.555, 18.334], [3.386, 6.199, 14.571], [1.442, 10.144, 16.675], [8.948, 7.962, 22.2], [8.259, 7.893, 18.342], [2.59, 4.464, 22.376], [9.451, 9.482, 18.137], [4.054, 9.975, 15.642], [1.98, 9.59, 20.509], [3.275, 0.156, 12.358], [4.77, 2.547, 15.886], [3.279, 9.377, 13.865], [4.451, 9.706, 20.093], [0.222, 0.962, 23.273], [8.503, 0.944, 18.512], [6.905, 9.724, 18.809], [1.049, -0.01, 13.855], [1.774, 5.104, 13.559], [1.262, 2.709, 22.424], [0.222, 7.956, 23.271], [4.18, 4.428, 18.236], [0.983, 9.74, 18.588], [1.557, 4.576, 18.894], [5.012, 2.033, 13.208], [2.06, 2.701, 20.56], [6.896, 5.521, 14.039], [2.048, 6.623, 10.418], [5.201, 6.298, 15.511], [2.393, 0.939, 18.704], [0.433, 3.157, 15.411], [0.491, 2.761, 13.332], [5.954, 8.138, 12.633], [7.299, 8.324, 16.523], [7.387, 7.76, 13.906], [0.418, 9.238, 15.21], [5.509, 10.084, 10.012], [0.271, 6.373, 14.381], [5.267, 4.396, 12.006], [9.667, 6.312, 12.836]]}, "run_times": ["melt and quench of 2 cells with the learned potential PET-MAD, 64 runs (158 atoms): 2,712 to 5,168 s each on 4 vCPUs (AMD EPYC, Intel Xeon).", "r²SCAN relaxation, 124 runs (158 atoms): 103 to 993 s each on 16 vCPUs (AMD EPYC, Intel Xeon).", "HSE06 single point, 3 runs (158 atoms): 887 to 1,082 s each on 16 vCPUs (Intel Xeon)."]}